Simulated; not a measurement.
{"formula": "TlSrTeI", "space_group": "R3m", "property": "refractive index and optical absorption", "method": {"name": "r²SCAN with spin–orbit coupling, by independent particles, with the shift that would give HSE06's gap without the coupling, and without excitons, local fields or phonons", "program": "dft", "known_error": "In our tests it missed 15 measured gaps of compounds of Tl, Pb or Bi by 0.4 eV on average, mostly too low, and eight refractive indices were 4% too high."}, "notes": ["Each transition is smeared by 0.1 eV, which limits how well an onset is placed.", "Local fields would lower the index and the absorption most for light polarised perpendicular to its layers. In our tests on four layered semiconductors, that index less the one within the layers was 0.2 to 0.6 too high, so a large birefringence may be half the real one, and a small one many times too small or of the wrong sign.", "In our tests on five halides of Tl or Pb, HSE06's gap with the coupling was 0.4 to 1.0 eV narrower than the measured one.", "The remaining notes are on the crystal's structure and ground state.", "Without spin–orbit coupling, the gap in r²SCAN+rVV10 of a halide of Tl or Pb is typically about 10% too narrow.", "With spin–orbit coupling a gap in r²SCAN+rVV10 is usually too narrow, so it needn't be nearer the real one than the gap without."], "structure": {"cell": {"a": 4.687, "c": 25.457}, "sites": [["Tl", "3a", 0, 0, 0], ["Sr", "3a", 0, 0, 0.1876], ["Te", "3a", 0, 0, 0.5926], ["I", "3a", 0, 0, 0.7769]], "relaxed_in": "r²SCAN+rVV10", "starting_structure": "a calculated one from the Alexandria database"}, "values": {"refractive_index_at_long_wavelengths": 2.4, "electronic_permittivity": 5.76, "refractive_index_at_589_nm": 2.64, "refractive_index_at_589_nm_by_polarisation": {"across c": 2.64, "along c": 2.63}, "birefringence_at_long_wavelengths": 0.009, "birefringence_at_589_nm": 0.01, "abbe_number": null, "onset_of_direct_absorption_at_1_per_μm_eV": 2.74, "onset_above_band_gap_eV": 0.15, "onset_of_direct_absorption_at_10_per_μm_eV": 3.19, "direct_absorption_at_589_nm_per_μm": 0, "efficiency_of_an_ideal_solar_cell_0.5_μm_thick_by_direct_absorption_percent": 8.2}, "ground_state": {"method": "r²SCAN+rVV10", "program": "dft", "energy_above_hull_meV_per_atom": 33, "magnetic_order": "none"}, "notes_on_the_results": {"notes": ["Every transition is moved up by 0.17 eV, which without the coupling would make the least direct gap 2.95 eV, as in HSE06. The coupling narrows r²SCAN's least direct gap by 0.33 eV, to 2.45 eV, which the shift makes 2.62 eV. It narrows r²SCAN's band gap by 0.36 eV, and the same change turns the 2.95 eV in HSE06 into 2.59 eV.", "The polarisations' onsets lie close together: their spread, from where one reaches 1 per μm to where all do, is 0.03 eV.", "Up to 10 eV, the mean ε₂, smoothed by 0.1 eV, has peaks of 9.1 at 5.1 eV and 3.6 at 7.9 eV.", "The mean index rises by 0.2520 from 656 to 486 nm, for an Abbe number of 6.5, which doesn't count, since the crystal absorbs at or near those wavelengths.", "Sunlight (AM1.5G) offers 5.2 mA/cm² above the band gap of 2.59 eV, of which a film 500 nm thick on a mirror, with no reflection at its front, absorbs 3.9. With only the radiative loss of a perfect absorber with that gap, a film's efficiency would be 8.2%.", "Without the coupling, by the same functional and shift, absorption would reach 1 per μm at 3.23 eV, which is 0.28 eV above its band gap of 2.95 eV; the spread between polarisations would be 0.31 eV; the index at 589 nm would be 2.56; the Abbe number would be 9.0; a film's efficiency would be 3.3%."]}, "run_times": {"this_property": ["r²SCAN single point, 2 runs (4 atoms): 6 s (64 k-points) and 14 s (256 k-points) on 4 vCPUs (Intel Xeon).", "r²SCAN single point with band energies, 2 runs (4 atoms, 64 k-points): 9 s (bands at 9 k-points) and 11 s (bands at 48 k-points) on 4 vCPUs (Intel Xeon).", "HSE06 single point with band energies (4 atoms, 64 k-points, bands at 2 k-points): 14 s on 16 vCPUs (Intel Xeon).", "r²SCAN+SOC single point with band energies (4 atoms, 64 k-points, with a search for the band edges over many further k-points): 10 s on 16 vCPUs (Intel Xeon).", "r²SCAN+SOC single point with independent-particle optics (4 atoms, 108 k-points, 13,500-point k-mesh for the optics, 122 bands): 6.1 min on 16 vCPUs (Intel Xeon).", "r²SCAN single point with independent-particle optics (4 atoms, 108 k-points, 13,500-point k-mesh for the optics, 61 bands): 87 s on 16 vCPUs (Intel Xeon).", "r²SCAN single point with independent-particle optics (4 atoms, 108 k-points, 61 bands, k·p interpolation between the k-points): 35 s on 4 vCPUs (Intel Xeon).", "Together these used 2.2 vCPU-hours."]}}